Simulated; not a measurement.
{"formula": "Mg0.233Ca0.767CN2", "space_group": "R-3m", "property": "random alloy", "of": {"alloy": "Mg1-xCaxCN2", "x": 0.767}, "method": {"name": "r²SCAN on a special quasirandom cell of 120 atoms, at 0 K and without the entropy of mixing; the gap is HSE06's without spin–orbit coupling, self-consistent on one k-point, plus what a dense mesh adds in the end members, and with degenerate band edges averaged", "program": "The DFT code, and icet 4.0 for the arrangement", "known_error": "In our tests on crystals other than halides to which it gave 4 to 6 eV, HSE06 missed 14 measured band gaps by 0.4 eV on average, nearly always too narrow, and 28 edges of absorption by as much, either way; in 15 alloys, mostly of tetrahedral semiconductors, its bowing was 0.2 eV off on average."}, "notes": ["A point with no name holds a band edge of an end member, and in the alloy may lie on a valley's slope.", "The distances are means over each shared site's 6 nearest atoms.", "The formation energy is relative to fcc Ca, hcp Mg, graphite and N₂ molecules.", "Our list of phases has no other structure of this formula, so none was compared.", "Coordinates of k are in the reciprocal axes of the conventional cell."], "values": {"band_gap_eV": 4.88, "band_gap_with_spin_orbit_eV": 4.88, "gap_type": "indirect", "valence_top_at": "zone-boundary point k = (0, 0, 1.5)", "conduction_bottom_at": "Γ", "least_direct_gap_at_the_points_calculated_eV": 5.68, "gaps_to_the_conduction_edge_at_other_points_eV": {"zone-boundary point k = (0.5, 0, 0.5)": 5.25, "near k = (0.46, 0, 0.84)": 5.34}, "bowing_at_this_x_eV": 0.58, "end_members_gaps_in_this_structure_eV": {"MgCN2": 5.08, "CaCN2": 4.82}, "mixing_energy_meV_per_atom": 13.5, "interaction_parameter_eV_per_shared_site": 0.302, "formation_energy_eV_per_atom": -0.948, "density_g_per_cm3": 2.34, "volume_Å3_per_atom": 13.54, "volume_above_vegards_law_percent": -0.3, "mean_nearest_neighbour_distances_Å": {"Mg–N": 2.25, "Ca–N": 2.45}}, "structure": {"cell": {"a": 3.583, "c": 14.613}, "sites": [[{"Mg": 0.233, "Ca": 0.767}, "3a", 0, 0, 0], ["C", "3b", 0, 0, 0.5], ["N", "6c", 0, 0, 0.4164]], "relaxed_in": "r²SCAN", "starting_structure": "one between the relaxed MgCN2 and CaCN2, both begun in the structure of MgCN2, which is a calculated one from the Materials Project"}, "ground_state": {"method": "r²SCAN", "program": "dft", "energy_above_hull_meV_per_atom": 14}, "notes_on_the_results": {"notes": ["The bowing is of the gap from zone-boundary point k = (0, 0, 1.5) to Γ, which is 5.54 eV in MgCN2 and 4.82 in CaCN2.", "The structure is the supercell's average, in MgCN2's symmetry, and the atoms lie up to 0.30 Å from its sites. A learned potential took the relaxation's first steps, and DFT finished it."]}, "run_times": {"this_property": ["r²SCAN single point, 6 runs (4 atoms): from 4 s (864 k-points) to 9 s (700 k-points) on 4 vCPUs, summing to 37 s.", "r²SCAN relaxation, 2 runs (4 atoms, 196 k-points, 6 steps): 4 to 6 s each on 4 vCPUs.", "r²SCAN relaxation (120 atoms, 2×2×2 k-mesh, 4 steps): 73 s on 16 vCPUs (AMD EPYC).", "r²SCAN single point with band energies, 7 runs (4 atoms): from 3 s (196 k-points, bands at 150 k-points) to 10 s (196 k-points, bands at 152 k-points) on 4 vCPUs, summing to 40 s.", "r²SCAN single point with band energies (120 atoms, 1 k-point, bands at 8 k-points): 49 s on 16 vCPUs (AMD EPYC).", "The learned potential PET-MAD, first guess at the structure, which DFT may not use (4 atoms): 12 s on 4 vCPUs (AMD EPYC).", "The learned potential PET-MAD, relaxations of the shaken end members, with the choice of their supercell (120 atoms): 71 s on 4 vCPUs (AMD EPYC).", "HSE06 single point with band energies, 4 runs (4 atoms, bands at 5 k-points): from 5 s (108 k-points) to 9 s (30 k-points) on 16 vCPUs (AMD EPYC), summing to 26 s.", "icet and the learned potential PET-MAD, search for a special quasirandom structure, and its relaxation to start DFT from (120 atoms): 53 s on 4 vCPUs (AMD EPYC).", "r²SCAN+SOC single point with band energies, 2 runs (4 atoms, 30 k-points, bands at 5 k-points): 8 s each on 4 vCPUs (AMD EPYC).", "HSE06 single point with unfolded bands (120 atoms, 1 k-point, bands at 4 k-points): 22 min on 16 vCPUs (AMD EPYC).", "Together these used 6.8 vCPU-hours.", "Its runs, timed or not, include those on its pure end members."]}}